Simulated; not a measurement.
{"formula": "Ba3SrZn2W2O12", "space_group": "R3m", "property": "point defect", "of": {"defect": "La on Sr's site"}, "method": {"name": "HSE06 supercell at one k-point, with the atoms held where r²SCAN left them after a search in PBEsol, and corrected for its size", "program": "VASP 6.6.1, with our DFT code for the band gap and the permittivities, and pydefect 0.10.1 for the correction"}, "notes": ["Charges from +1 to −1 were calculated, in a supercell of 60 atoms whose images lie 9.9 Å apart. There, at one mean-value k-point, away from Γ, VASP relaxed eleven defect structures with PBEsol, and then, with r²SCAN, the best at each charge that the defect held. A relaxation stops, often at its first step in the second functional, once it is predicted to gain under 4 meV more in the first or 8 meV in the second, and that gain is counted. One that runs out of steps may have up to 50 meV left. The size correction (after Kumagai and Oba) uses a static permittivity of 34 to 36 by axis.", "Only the nearest neighbours are listed, so longer bonds may be left out.", "In such a compound of W, HSE06's gap may be too wide as well as too narrow, and the levels' depths err with it.", "The remaining notes are on the crystal's structure and ground state.", "In a wide-gap oxide of Ti, V, Nb, Ta, Mo or W, the gap in r²SCAN is typically 0 to 15% below the measured edge of absorption, by our tests."], "caution": "Some of these results are doubtful; see the notes after them.", "structure": {"cell": {"a": 5.716, "c": 27.984}, "sites": [["Ba", "3a", 0, 0, 0], ["Ba", "3a", 0, 0, 0.2499], ["Ba", "3a", 0, 0, 0.4997], ["Sr", "3a", 0, 0, 0.7498], ["Zn", "3a", 0, 0, 0.1246], ["Zn", "3a", 0, 0, 0.6251], ["W", "3a", 0, 0, 0.3756], ["W", "3a", 0, 0, 0.8739], ["O", "9b", 0.1576, 0.8424, 0.8339], ["O", "9b", 0.1599, 0.8401, 0.3362], ["O", "9b", 0.1745, 0.8255, 0.0816], ["O", "9b", 0.1748, 0.8252, 0.5806]], "relaxed_in": "r²SCAN", "starting_structure": "a calculated one from the Materials Project"}, "values": {"host_band_gap_eV": 4.48, "stable_charges": [1, 0], "further_charges_may_be_stable": true, "transition_levels": [{"charges": "+1/0", "above_valence_band_eV": 3.99, "below_conduction_band_eV": 0.49}]}, "ground_state": {"method": "r²SCAN", "program": "our DFT code", "energy_above_hull_meV_per_atom": 6, "magnetic_order": "none"}, "notes_on_the_results": {"notes": ["VASP then ran HSE06 on three of the defect's structures and on the perfect cell, with the atoms held. Those are the states that were stable in r²SCAN or might become so, with any other spin that lay lowest in PBEsol but that neither of the two could hold, and the hybrid hasn't tested any other charge. The valence-band top is the perfect cell's highest level, moved by r²SCAN's step from its k-point to the true top, and the gap of 4.5 eV is HSE06's by our DFT code. These values leave out spin–orbit coupling, which narrows the ground state's gap by 0.09 eV.", "As the Fermi level rises through the gap, the defect's charge goes from +1 to 0. (+1/0) lies 3.99 eV above the valence-band top and 0.49 eV below the conduction-band bottom. No negative state was found to be stable in the gap (but no starting structure put a second electron into the first one's distortion).", "Counting from the valence-band top, the study from r²SCAN's energies, in the same gap, has (+1/0) at 3.80 eV. That study's energy at a charge of 0 isn't plain r²SCAN's, whose self-interaction tends to spread a carrier. The trapped electron's energy is taken from its orbital, as calculated in the same structure without that carrier.", "At a charge of +1, it has 12 O at 2.68 to 2.82 Å, where Sr had 12 O at 2.83 to 2.86 Å. At a charge of 0, with one unpaired electron and 79% of the atoms' spin on one W, it has 12 O at 2.51 to 3.04 Å, where Sr had 12 O at 2.83 to 2.86 Å.", "With self-interaction taken out, the study in r²SCAN traps an electron 0.69 eV from the conduction-band bottom, at a charge of 0. Methods can differ by half an eV or more on such a carrier, even on one structure.", "Where La has a partly filled d or f shell, its levels are less sure, since its structures and spins come from semilocal functionals, and a hybrid too can misplace such a shell. At a charge of −1 the extra electrons spread widely from each of the search's usual starting structures that settled in PBEsol, whose conduction band lies too low. A DX centre isn't ruled out."], "on_the_method": {"known_error": "Twenty donors' levels were 0.13 eV from measured ones on average, but the eight deeper than 0.1 eV were 0.3 off and the worst 1.2."}}, "run_times": {"this_property": ["Our DFT code, r²SCAN single point (20 atoms, 32 k-points): 15 s on 4 vCPUs (Intel Xeon).", "Our DFT code, HSE06 single point with band energies (20 atoms, 25 k-points, bands at 3 k-points): 63 s on 16 vCPUs (AMD EPYC).", "Our DFT code, r²SCAN single point with band energies (20 atoms, 108 k-points, bands at 4 k-points): 24 s on 4 vCPUs (Intel Xeon).", "Our DFT code, r²SCAN DFPT Γ-point phonons, permittivity and Born charges with their ground state (20 atoms, 32 k-points, further k-points of its own for the field's response): 41 s on 16 vCPUs (AMD EPYC).", "pydefect, finite-size charge corrections, 15 runs: 2 to 5 s each on 4 vCPUs, summing to 41 s.", "Its runs, timed or not, include those on the perfect crystal, and the semilocal search for the defect's structures."]}}